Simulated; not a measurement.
{"formula": "NaSb3F10", "space_group": "P6_3", "property": "Pockels effect", "method": {"name": "r²SCAN perturbation theory for χ⁽²⁾, the Raman tensors, the Born charges and the vibrations at Γ, in a clamped cell at 0 K and at low optical frequency", "program": "The DFT code, with our own scripts for combining those by Veithen, Gonze and Ghosez's formula", "known_error": "In our tests on ten bulk crystals with gaps over 1.5 eV in r²SCAN, a main entry was typically 16% from the measured one and 0.6 to 1.3 times it, but three or four times off against films of AlN and GaN, and other entries were rougher."}, "notes": ["r is in Voigt's notation, with x along a and z along c. Symmetry gives the entries that aren't listed, and all change sign in the inverted crystal.", "Each largest value is over all polarisations of the light and directions of the field. The field's sense, which isn't given, is the one that makes r positive, and its parts' signs follow that.", "A field E changes the refractive index n by −n³rE/2.", "The values leave out spin–orbit coupling.", "The remaining notes are on the crystal's structure and ground state.", "The gap of a halide in r²SCAN is typically 25 to 35% too narrow, by our tests."], "structure": {"cell": {"a": 8.226, "c": 7.634}, "sites": [["Na", "2b", "1/3", "2/3", 0], ["Sb", "6c", 0.1193, 0.3398, 0.4137], ["F", "2b", "1/3", "2/3", 0.4231], ["F", "6c", 0.0367, 0.5426, 0.8816], ["F", "6c", 0.1107, 0.8861, 0.8241], ["F", "6c", 0.1922, 0.3951, 0.1691]], "relaxed_in": "r²SCAN", "starting_structure": "a measured one from the Crystallography Open Database"}, "values": {"largest_r_pm_per_V": 3.7, "largest_n3r_pm_per_V": 13.1, "largest_n3r_over_the_permittivity_along_the_field_pm_per_V": 2.69, "of_the_largest_r": {"light_polarised": "along c", "field": "along c", "electrons_part_pm_per_V": 0.29, "ions_part_pm_per_V": 3.41, "clamped_permittivity_along_the_field": 4.88, "vibrations_that_give_most": [{"frequency_cm-1": 549, "part_pm_per_V": 1.37, "kinetic_energy": "88% on F and 12% on Sb"}, {"frequency_cm-1": 248, "part_pm_per_V": 0.74, "kinetic_energy": "86% on F and 14% on Sb"}, {"frequency_cm-1": 493, "part_pm_per_V": 0.44, "kinetic_energy": "89% on F and 11% on Sb"}]}, "r_pm_per_V": {"r33": -3.7, "r51": -2.14, "r41": 1.14, "r13": 0.26}, "electrons_parts_pm_per_V": {"r33": -0.29, "r51": 0.13, "r41": 0.0, "r13": 0.11}, "ions_parts_pm_per_V": {"r33": -3.41, "r51": -2.26, "r41": 1.14, "r13": 0.15}, "refractive_indices_for_light_polarised": {"across c": 1.621, "along c": 1.524}}, "ground_state": {"method": "r²SCAN", "program": "dft", "energy_above_hull_meV_per_atom": 0, "magnetic_order": "none"}, "notes_on_the_results": {"notes": ["The electrons' response keeps r²SCAN's own gap, which is about 5.5 eV on its k-mesh, though a mesh can miss the band edges. The cell is clamped, as above its acoustic resonances, so the part that a piezoelectric strain adds is left out.", "The product n³r is largest for about the same light and field as r.", "The ratio of n³r to the clamped permittivity along the field is largest for about the same light and field as r."]}, "run_times": {"this_property": ["r²SCAN DFPT Raman tensors and χ⁽²⁾ with their ground state (28 atoms, 2×2×2 k-mesh, 3×3×3 k-mesh for the density and further k-points of its own for the field's response): 85 s on 16 vCPUs (Intel Xeon).", "r²SCAN DFPT Γ-point phonons, permittivity and Born charges with their ground state (28 atoms, 3×3×3 k-mesh, further k-points of its own for the field's response): 98 s on 16 vCPUs (AMD EPYC).", "Together these used 49 vCPU-minutes."]}}